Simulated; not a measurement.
{"formula": "Hf4W2Al3C3", "space_group": "C2/c", "property": "electric field gradients and quadrupole couplings", "method": {"name": "r²SCAN", "program": "dft", "known_error": "In our tests on 74 crystals, 83 quadrupole couplings of various elements lay typically 10% from the measured ones, and within 25% four times in five, though small ones can be far off."}, "notes": ["The gradients are for atoms at rest. Vzz is the tensor's principal value of largest size. A coupling is the size of eQVzz/h, for the isotope's tabulated quadrupole moment Q (Stone, IAEA, INDC(NDS)-0833, 2021). A site's number counts its element's sites in the structure's order.", "Spin–orbit coupling is left out, which can move the gradients at and beside Hf and W. In our tests it moved some heavy elements' by next to nothing, and Bi's in Bi₂Se₃ by over half.", "We haven't compared a gradient at W with measurement, so the known error doesn't cover it."], "values": {"sites": {"Hf1": {"Vzz_1e21_V_per_m2": 7.89, "asymmetry": 0.67, "isotope": "177Hf", "quadrupole_coupling_size_MHz": 643, "highest_NQR_line_MHz": 131}, "Hf2": {"Vzz_1e21_V_per_m2": 7.72, "asymmetry": 0.54, "isotope": "177Hf", "quadrupole_coupling_size_MHz": 629, "highest_NQR_line_MHz": 131}, "W": {"Vzz_1e21_V_per_m2": -3.54, "asymmetry": 0.55}, "Al1": {"Vzz_1e21_V_per_m2": -3.99, "asymmetry": 0.61, "Vzz_axis": "at 90° to its shortest bond (to Al)", "isotope": "27Al", "quadrupole_coupling_size_MHz": 14.1, "highest_NQR_line_MHz": 3.99}, "Al2": {"Vzz_1e21_V_per_m2": -4.05, "asymmetry": 0.56, "Vzz_axis": "at 89° to its shortest bond (to Al)", "isotope": "27Al", "quadrupole_coupling_size_MHz": 14.3, "highest_NQR_line_MHz": 4.08}, "C1": {"Vzz_1e21_V_per_m2": 0.44, "asymmetry": 0.66}, "C2": {"Vzz_1e21_V_per_m2": 0.48, "asymmetry": 0.04}}}, "structure": {"cell": {"a": 9.469, "b": 5.477, "c": 14.226, "beta": 102.92}, "sites": [["Hf", "8f", 0.1146, 0.0803, 0.0947], ["Hf", "8f", 0.217, 0.086, 0.4053], ["W", "8f", 0.0591, 0.4138, 0.9185], ["Al", "4e", 0, 0.872, 0.25], ["Al", "8f", 0.1446, 0.4398, 0.249], ["C", "4c", 0.25, 0.25, 0], ["C", "8f", 0.0821, 0.2537, 0.5]], "relaxed_in": "r²SCAN", "starting_structure": "a calculated one from the Open Quantum Materials Database"}, "ground_state": {"method": "r²SCAN", "program": "dft", "energy_above_hull_meV_per_atom": 92, "magnetic_order": "none"}, "notes_on_the_results": {"notes": ["By Löwdin's projections, Al1's p orbital along the axis of Vzz holds 0.98 electrons, and the two across it 0.69 each on average; Al2's p orbital along the axis of Vzz holds 0.98 electrons, and the two across it 0.68 each on average. These counts move charge from anions to cations, so they compare only between sites with like neighbours, and to about 0.03 electron. In our tests such counts followed large changes of a gradient, but not always those of about 10%.", "At Hf1, Hf2, W, C1 and C2, a coarser mesh of k-points may change the gradient by up to a quarter, or by 0.04 × 10²¹ V/m² where it is small."]}, "run_times": {"this_property": ["r²SCAN single point with electric field gradients, 2 runs (24 atoms): 44 s (243 k-points) and 89 s (576 k-points) on 16 vCPUs (Intel Xeon).", "r²SCAN single point (24 atoms, 243 k-points): 18 s on 16 vCPUs (AMD EPYC).", "Together these used 40 vCPU-minutes."]}}